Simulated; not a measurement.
{"formula": "FrSr(BH4)3", "space_group": "P2_12_12", "property": "spin–orbit splittings at the band edges", "method": {"name": "r²SCAN with spin–orbit coupling", "program": "dft", "known_error": "In our tests on 11 semiconductors with no atom heavier than tellurium, r²SCAN's split-off energies were typically 5% under the measured ones (in Carrier and Wei, arXiv:cond-mat/0403409), while its gaps are usually too narrow, and its spin splittings have had only one test against measurement (Sakano et al., arXiv:1205.3005)."}, "notes": ["The bands, and so the gap, were made self-consistent with spin–orbit coupling, with no atom moved.", "Coordinates of k are in the reciprocal axes of the conventional cell.", "The remaining notes are on the crystal's structure and ground state.", "Nearly all the compounds of Fr from which the hull is built are copies of like elements' compounds, so a missing competing phase is likelier than usual.", "The gap in r²SCAN is typically 20 to 30% too narrow, by our tests."], "values": {"r²SCAN_gap_without_the_coupling_eV": 6.22, "r²SCAN_gap_with_the_coupling_eV": 6.21, "valence_top_at": "near k = (0, 0.05, 0)", "conduction_bottom_at": "near k = (0, 0.01, 0)", "valence_spin_splitting_meV": 8, "valence_spin_splitting_coefficient_α_eV_Å": 0.09, "conduction_spin_splitting_meV": 1, "conduction_spin_splitting_coefficient_α_eV_Å": "under 0.05"}, "structure": {"cell": {"a": 7.933, "b": 8.234, "c": 6.109}, "sites": [["Fr", "2a", 0, 0, 0.0436], ["Sr", "2b", 0, 0.5, 0.4822], ["B", "2b", 0, 0.5, 0.9827], ["B", "4c", 0.1887, 0.8134, 0.5611], ["H", "4c", 0.0754, 0.5993, 0.0953], ["H", "4c", 0.1029, 0.4275, 0.8701], ["H", "4c", 0.0578, 0.7733, 0.6491], ["H", "4c", 0.1934, 0.2804, 0.3173], ["H", "4c", 0.2084, 0.7439, 0.3862], ["H", "4c", 0.181, 0.9597, 0.5297]], "relaxed_in": "r²SCAN", "starting_structure": "a guess, made by putting other elements into another crystal's structure, with its cell estimated from like compounds, by learned potentials and a fit to DFT's volumes"}, "ground_state": {"method": "r²SCAN", "program": "dft", "energy_above_hull_meV_per_atom": 0, "magnetic_order": "none"}, "notes_on_the_results": {"notes": ["Without the coupling, neither edge is a threefold level that lies clear of the other bands, so no split-off energy is given.", "Spins at the valence edge: the band's two branches lie 7.6 meV apart. The edge lies 0.040 Å⁻¹ from Γ, where time reversal makes them meet, and 1.7 meV higher than the band there. Near Γ they part by 2αk, with a linear coefficient α of 0.09 eV Å along [0 1 0] and next to nothing across it. The spins keep mostly to one axis, along [0 1 0]. Their component along it makes up 99% of their squared length, with each direction of k weighted by its splitting squared. Rashba's pattern makes up 0% of the spins' squared length, with the same weights.", "Spins at the conduction edge: the band's two branches lie within 1 meV of each other. Near Γ they have no splitting that is linear in k, or one with a coefficient under 0.05 eV Å. The fit gives about 0.033, which is too small to be resolved here."]}, "run_times": {"this_property": ["r²SCAN+SOC single point with band energies (34 atoms, 24 k-points, with a search for the band edges over many further k-points): 8.3 min on 16 vCPUs (Intel Xeon)."]}}